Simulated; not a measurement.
{"step": "CH3N* → CH3* + N*", "face": "PtSi(011)", "about": "Part of a network of reactions for the thermal atomic layer deposition of PtSi on itself. The slab was cut from the crystal at rev-vdW-DF2's lattice (a = 5.657, b = 3.626, c = 5.967 Å), and is 8.2 Å thick, with its lowest 50% of atoms held and Si outermost. In rev-vdW-DF2 it had the lowest surface energy of 37 endings of 9 low-index faces that aren't polar, each in its smallest cell, at chemical potentials midway between those of the film's equilibria with its two neighbouring solids. In rev-vdW-DF2's tests of this slab with Cl, CO and an adatom, a finer k-mesh than the energies' moved an energy of adsorption by up to 0.02 eV (1.4%), and more held layers by 0.11 eV (9.7%), where the percentages are of those energies' mean size.", "method": "Plane-wave PAW DFT in our DFT code. rev-vdW-DF2 made the structures and vibrations, from starts that learned potentials proposed, and r²SCAN+rVV10, optB88-vdW and RPBE are single points on those structures. optB88-vdW is close kin to rev-vdW-DF2, so their agreement shows little, and RPBE has no dispersion, so it binds large fragments too weakly. A star marks what is adsorbed. Each fragment is alone in its cell on a clean face, where a film that grows is crowded and rough. Energies are electronic, with no zero-point energy unless they say so. The slab is Pt48Si48, with its lowest 48 atoms held, in a cell of 1.58 nm² by 25 Å, with a dipole correction. Its k-mesh is 2×2 shifted for structures and 2×2 shifted for energies, which are extrapolated from a Gaussian smearing of 0.2 eV. Each energy had a search for lower electronic states. rev-vdW-DF2's also tested for a magnet, and the other methods have spin only where it found one. Wavenumbers are with the slab held still, so by the reduced mass the stretch of a bond to one of its atoms is too low, by up to about half where that atom is much the lighter. Reactants and products are each at their lowest found, and apart, from runs that aren't among those timed here. Atoms count as bonded within 1.22 times the sum of their covalent radii plus 0.1 Å, and hollows of different stacking aren't told apart.", "search": "The learned potential PET-MAD began 18 scans and 40 guesses with the bonds half made, and refined the lowest, which it also tried at 24 other places. Another learned potential climbed from 32 copies of the lowest tops. DFT tried 3 of the lowest paths, and a lower one may exist. Moves between sites and conformers are taken to be faster than the step. One calculator jumped between all these structures, which is the likely cause of any warning on its trajectory's energy.", "known_errors": ["Against 15 barriers of small molecules on Ru, Rh, Ir and NiAl, derived from measurements (three are those of functionals that match molecular beams, one of them RPBE), the mean absolute error was 0.41 eV (46% of the mean size) in rev-vdW-DF2, 0.50 (55%) in r²SCAN+rVV10, 0.35 (39%) in optB88-vdW and 0.16 (18%) in RPBE. On average rev-vdW-DF2 put the 7 from the gas 0.56 eV (77%) too low, the 5 splittings on the surface 0.29 eV (31%) too low and the 3 recombinations 0.28 eV (22%) too high. In rev-vdW-DF2, 29 differences between them of over 0.2 eV (0.87 on average) were 58% off, and 86% had the right sign. So rev-vdW-DF2 missed our pass mark (0.2 eV and 25%, with differences under 50% off and 85% right in sign). RPBE met it. Trends between faces are barely tested. No measured case had a halogen, a precursor or a large ligand, or was on Mo or a silicide.", "A random 162 steps were searched again on PET-MAD alone, about three times as hard and from another seed. In rev-vdW-DF2 its top was over 0.1 eV lower (about 14% of a typical barrier) in 24, and that much higher in 11. Only 10 of the lower ones were converged saddles that lead to the products, and those were at most 0.5 eV lower.", "As a test of the program alone, VASP made r²SCAN+rVV10 single points on the same structures for 1099 steps of smaller fragments without spin. Its barriers differed from our DFT code's by a mean 0.004 eV (0.6% of their mean size), and by at most 0.03."], "outcome": "The top is a saddle that was converged on DFT's forces, with a negative curvature along its mode. DFT relaxations from its two sides gave the structures before and after it. Those could stop at 0.05 eV/Å, so either may be a shelf and no true minimum.", "top_above_the_reactants_eV": {"rev-vdW-DF2": 2.4, "r²SCAN+rVV10": 2.44, "optB88-vdW": 2.39, "RPBE": 2.37, "range": "0.07 eV, 3% of their mean size (0.05 eV without RPBE)"}, "reaction_energy_eV": {"rev-vdW-DF2": -0.02, "r²SCAN+rVV10": -0.22, "optB88-vdW": -0.07, "RPBE": -0.08, "range": "0.20 eV, of values near zero (0.20 eV without RPBE)", "signs": "too near zero to tell"}, "rates": {"about": "By transition-state theory, at kT/h over the highest in free energy of the top and the two sides, with no tunnelling, diffusion or count of equivalent paths. Where two fragments meet, a constant is per site, and is to be multiplied by both coverages. The adsorbate's atoms vibrate harmonically on a rigid slab, with imaginary modes and those under 50 cm⁻¹ raised to that, which understates the entropy of what is loosely bound.", "°C": [200, 300, 400], "forward": {"rev-vdW-DF2_zero_point_change_to_the_top_eV": -0.1, "rev-vdW-DF2_prefactor_over_the_top_at_300_°C_per_s": "4.2e+12", "log10_rate_constant_per_s": {"rev-vdW-DF2": [-11.9, -7.6, -4.5], "r²SCAN+rVV10": [-12.3, -7.9, -4.8], "optB88-vdW": [-11.8, -7.5, -4.4], "RPBE": [-11.6, -7.3, -4.3], "range": [0.7, 0.6, 0.5], "range_without_RPBE": [0.5, 0.4, 0.4]}}, "backward": {"rev-vdW-DF2_zero_point_change_to_the_top_eV": -0.03, "rev-vdW-DF2_prefactor_over_the_top_at_300_°C_per_s": "4.6e+12", "log10_rate_constant_per_s": {"rev-vdW-DF2": [-12.9, -8.4, -5.2], "r²SCAN+rVV10": [-15.4, -10.5, -7.0], "optB88-vdW": [-13.2, -8.7, -5.5], "RPBE": [-13.2, -8.6, -5.4], "range": [2.5, 2.1, 1.8], "range_without_RPBE": [2.5, 2.1, 1.8]}}}, "in_rev-vdW-DF2": {"apart": {"CH3N*": "N to 2 Si", "CH3*": "C to 1 Si", "N*": "N to 2 Si"}, "along_the_path": {"before": {"eV_against_the_top_on_the_structures_mesh": -2.41, "parting_C1–N5_Å": 1.46, "bonded": "N to 2 Si"}, "top": {"eV_against_the_top_on_the_structures_mesh": 0.0, "parting_C1–N5_Å": 2.1, "bonded": "C to 1 Si; N to 2 Si"}, "after": {"eV_against_the_top_on_the_structures_mesh": -2.52, "parting_C1–N5_Å": 3.06, "bonded": "C to 1 Si; N to 2 Si"}}, "at_the_top": {"bonds_to_the_slab_Å": {"C1–Si(s)": [2.2], "N5–Si(s)": [1.74, 1.76]}, "own_bonds_Å": {"C1–H2": 1.1, "C1–H3": 1.09, "C1–H4": 1.09}, "bader_charge_e": -1.64, "bader_charges_e": {"C1": -0.19, "H2": 0.07, "H3": 0.08, "H4": 0.07, "N5": -1.66}, "work_function_eV": {"clean": 5.07, "with_it": 4.81}, "largest_move_of_a_slab_atom_Å": 1.48, "wavenumbers_cm-1": "513i 89 165 188 297 543 608 725 760 1099 1341 1396 2941 3068 3122", "structure_Å": "C1 0.00 0.00 2.49; H2 0.71 -0.70 2.01; H3 0.48 0.96 2.67; H4 -0.53 -0.39 3.36; N5 -1.31 1.25 1.42; Si(s) -1.45 -0.40 0.87; Si(s) -0.68 1.90 -0.09"}}, "doubts": ["Some of these results are doubtful; see the notes after them."], "notes_on_the_results": {"doubts": ["CH3N* moves an atom of the slab by 1.42 Å, so it doesn't simply lie on the face as that was cut.", "N* moves an atom of the slab by 1.58 Å, so it doesn't simply lie on the face as that was cut.", "The top moves an atom of the slab by 1.48 Å, so it doesn't simply lie on the face as that was cut."]}, "run_times": ["a search for a fragment's poses with the learned potential PET-MAD (101 atoms): 210 s on 16 vCPUs (AMD EPYC).", "a search for a step's saddles with the learned potential PET-MAD (101 atoms): 1,322 s on 16 vCPUs (AMD EPYC).", "rev-vdW-DF2 search for a saddle and its ends in our DFT code, with the learned potential PET-MAD choosing the steps, 2 runs (101 atoms): 708 to 1,001 s each on 16 vCPUs (AMD EPYC).", "rev-vdW-DF2 relaxation of a slab in our DFT code (96 atoms): 43 s on 16 vCPUs (AMD EPYC).", "rev-vdW-DF2 single point on a slab in our DFT code, with a search for lower electronic states, 3 runs (96 to 101 atoms): 25 to 295 s each on 16 vCPUs (AMD EPYC).", "r²SCAN+rVV10 single point on a slab in our DFT code, with a search for lower electronic states, 2 runs (96 to 101 atoms): 137 to 659 s each on 16 vCPUs (AMD EPYC, Intel Xeon).", "optB88-vdW single point on a slab in our DFT code, with a search for lower electronic states, 2 runs (96 to 101 atoms): 42 to 205 s each on 16 vCPUs (AMD EPYC, Intel Xeon).", "RPBE single point on a slab in our DFT code, with a search for lower electronic states, 2 runs (96 to 101 atoms): 25 to 41 s each on 16 vCPUs (AMD EPYC).", "searches for saddles and their ends with a learned potential, and not DFT (101 atoms): 26 s on one shared H100.", "rev-vdW-DF2 force constants of an adsorbate by finite differences in our DFT code (101 atoms): 829 s on 16 vCPUs (AMD EPYC)."]}